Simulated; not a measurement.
{"formula": "La8CoRh2", "space_group": "C2/m", "property": "orbital make-up of the electronic states", "method": {"name": "r²SCAN, with Löwdin's projections of the states", "program": "our DFT code", "known_error": "In our tests on 61 crystals, our DFT code and VASP agreed within 0.05 eV on a centre and 1 point on a share nine times in ten, but another choice of orbitals often changes a share by 10 to 60% of itself, and typically moves a centre by 0.1 eV, or by 0.3 for an early metal's d and 0.7 for a metal's p."}, "notes": ["Our DFT code projects the states on free atoms' orbitals, made orthogonal by Löwdin's method, and our own script averages over energy, so counts and shares are approximate.", "A shell's centre is the mean energy of the middle 80% of its filled states, over all its element's atoms, and its marks are the means around their 10% and 90% points. Its count includes its share of the bonds, so a formally empty shell has one too.", "Energies are from the Fermi level, and states are counted down to −12 eV, or −17 for La 5d. A shell may have gaps between its marks, so its centre is a mean and needn't be a level. Weight in a distant band can pull a mark far out, and the centre too.", "Densities of states are of both spins, and are converged to about 5%, except beside narrow peaks and in dips. Those at the Fermi level are averaged over about 0.1 eV, so beside a steep edge they take in its tail.", "The rest of the states lies in shells that aren't named, such as most elements' outer s, or in no orbital, as between the atoms. Most metals' empty p shells aren't projected on, so their neighbours' counts and shares take in part of that weight.", "The d shell of La is wide enough to take in part of the neighbours' states, so its weight in the filled states and at the Fermi level can be too high.", "The f shell of La is empty in the free atom, so its count is mixed in from other states, and its weight in the filled states and at the Fermi level depends much on the projection.", "The remaining notes are on the crystal's structure and ground state.", "r²SCAN puts the magnetic metals Cr, Fe and Co too low in energy beside many of their compounds, so one that has been made can seem unstable, most of all where that element is among its competing phases."], "caution": "The crystal's structure or ground state is in some doubt; see the notes after the results.", "values": {"filled_shells": {"La 5d": {"electrons_per_atom": 2.2, "centre_eV": -1.43, "lower_mark_eV": -2.8, "upper_mark_eV": -0.2}, "La 4f": {"electrons_per_atom": 0.1, "centre_eV": -1.52, "lower_mark_eV": -2.8, "upper_mark_eV": -0.2}, "Co 3d": {"electrons_per_atom": 7.9, "centre_eV": -1.71, "lower_mark_eV": -2.3, "upper_mark_eV": -1.2}, "Rh 4d": {"electrons_per_atom": 8.3, "centre_eV": -2.62, "lower_mark_eV": -3.0, "upper_mark_eV": -1.9}}, "states_at_the_fermi_level_per_eV_per_atom": 0.92, "mean_states_per_eV_per_atom_in_ranges_from_the_fermi_level": {"−1.5 to 0 eV": 0.97, "−0.3 to 0 eV": 0.95, "0 to 0.3 eV": 0.98, "0 to 1.5 eV": 1.35}, "shares_at_the_fermi_level_percent": {"La 5d": 73, "La 4f": 6, "Rh 4d": 4, "Co 3d": 2, "the rest": 14}, "states_at_the_fermi_level_per_eV_per_atom_of_its_element": {"La 5d": 0.92, "La 4f": 0.082, "Co 3d": 0.22, "Rh 4d": 0.2}}, "structure": {"cell": {"a": 19.444, "b": 3.927, "c": 9.099, "beta": 93.54}, "sites": [["La", "4i", 0.0987, 0, 0.5453], ["La", "4i", 0.154, 0, 0.969], ["La", "4i", 0.2763, 0, 0.6644], ["La", "4i", 0.4901, 0, 0.8068], ["Co", "2a", 0, 0, 0], ["Rh", "4i", 0.3327, 0, 0.2675]], "relaxed_in": "r²SCAN", "starting_structure": "a calculated one from the Alexandria database"}, "ground_state": {"method": "r²SCAN", "program": "our DFT code", "energy_above_hull_meV_per_atom": 50, "magnetic_order": "ferromagnetic", "kind_of_order_is_decided_in_this_method": false}, "notes_on_the_results": {"notes": ["Within 1.5 eV of the Fermi level the density of states, per eV and atom and averaged over about 0.1 eV, is highest (1.74) at +1.20 eV. Within 1.5 eV of the Fermi level it is lowest (0.77) at −1.05 eV.", "The remaining notes are on the crystal's structure and ground state.", "The magnetic order is undecided, since the lowest states are too close to rank with confidence. DFT often gives a metal weak moments that the real one lacks, so this one's may not be real."]}, "run_times": {"this_property": ["Our DFT code, r²SCAN single point with density of states, 3 runs (11 atoms, 2,312-point k-mesh for the density of states, spin-polarised): from 11 min (324 k-points) to 27 min (1,176 k-points) on 16 vCPUs (AMD EPYC), summing to 51 min."]}}